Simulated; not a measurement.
{"formula": "RuPd12Pt3", "space_group": "P4/mmm", "property": "electric field gradients and quadrupole couplings", "method": {"name": "r²SCAN", "program": "our DFT code", "known_error": "These runs use our DFT code's usual PAW data, as the ground state did."}, "notes": ["The gradients are for atoms at rest. Vzz is the tensor's principal value of largest size. A coupling is the size of eQVzz/h, for the isotope's tabulated quadrupole moment Q (Stone, IAEA, INDC(NDS)-0833, 2021). A site's number counts its element's sites in the structure's order.", "Spin–orbit coupling is left out, which can move the gradients at and beside Pt. In our tests it moved some heavy elements' by next to nothing, and Bi's in Bi₂Se₃ by over half.", "The gradients are those of the magnetic state, whose order, uneven filling of the orbitals or slight distortion can give a site a gradient or an asymmetry that the structure's symmetry forbids. Where it makes a site's atoms differ, the largest is given. An NQR line leaves out the hyperfine field of that order, which would split it.", "The remaining notes are on the crystal's structure and ground state.", "The magnetic orders were compared without spin–orbit coupling, which is strong on Ru, and can change which is lowest.", "r²SCAN can give a metal moments that are too large, or that the real one lacks, and can choose the wrong order."], "caution": "Some of these results are doubtful; see the notes after them.", "structure": {"cell": {"a": 3.919, "c": 15.627}, "sites": [["Ru", "1a", 0, 0, 0], ["Pd", "1c", 0.5, 0.5, 0], ["Pd", "1d", 0.5, 0.5, 0.5], ["Pd", "2h", 0.5, 0.5, 0.2484], ["Pd", "4i", 0, 0.5, 0.1224], ["Pd", "4i", 0, 0.5, 0.3751], ["Pt", "1b", 0, 0, 0.5], ["Pt", "2g", 0, 0, 0.2508]], "relaxed_in": "r²SCAN", "starting_structure": "a calculated one from the Alexandria database"}, "values": {"sites": {"Ru": {"Vzz_1e21_V_per_m2": 0.63, "asymmetry": 0.0, "isotope": "101Ru", "quadrupole_coupling_size_MHz": 7.06, "highest_NQR_line_MHz": 2.12}, "Pd1": {"Vzz_1e21_V_per_m2": -1.6, "asymmetry": 0.0, "isotope": "105Pd", "quadrupole_coupling_size_MHz": 25.5, "highest_NQR_line_MHz": 7.64}, "Pd2": {"Vzz_1e21_V_per_m2": -1.83, "asymmetry": 0.0, "isotope": "105Pd", "quadrupole_coupling_size_MHz": 29.2, "highest_NQR_line_MHz": 8.76}, "Pd3": {"Vzz_1e21_V_per_m2": -1.58, "asymmetry": 0.0, "isotope": "105Pd", "quadrupole_coupling_size_MHz": 25.3, "highest_NQR_line_MHz": 7.58}, "Pd4": {"Vzz_1e21_V_per_m2": -1.56, "asymmetry": 0.51, "isotope": "105Pd", "quadrupole_coupling_size_MHz": 24.9, "highest_NQR_line_MHz": 7.15}, "Pd5": {"Vzz_1e21_V_per_m2": -1.84, "asymmetry": 0.14, "isotope": "105Pd", "quadrupole_coupling_size_MHz": 29.4, "highest_NQR_line_MHz": 8.78}, "Pt1": {"Vzz_1e21_V_per_m2": 0.41, "asymmetry": 0.0, "Vzz_axis": "along c"}, "Pt2": {"Vzz_1e21_V_per_m2": -1.55, "asymmetry": 0.0, "Vzz_axis": "along c"}}}, "ground_state": {"method": "r²SCAN", "program": "our DFT code", "energy_above_hull_meV_per_atom": 40, "magnetic_order": "ferromagnetic"}, "notes_on_the_results": {"notes": ["By Löwdin's projections in our DFT code, Pt1's d orbitals hold 8.96 electrons, and dxy + dx²−y² − (dxz + dyz)/2 − dz² is +0.01, with z along the axis of Vzz; Pt2's d orbitals hold 9.01 electrons, and dxy + dx²−y² − (dxz + dyz)/2 − dz² is −0.03, with z along the axis of Vzz. These counts move charge from anions to cations, so they compare only between sites with like neighbours, and to about 0.03 electron. A positive imbalance makes Vzz more positive, but uneven p orbitals, which aren't counted, often outweigh it.", "The gradient at Pd1, Pd2, Pd3, Pd4, Pd5, Pt1 and Pt2 is what is left of large parts that cancel. In our repeats of gradients over 0.3 × 10²¹ V/m² that passed our other checks, our DFT code's and VASP's sizes differed by over a quarter at 3 of 36 sites of Pd.", "At Ru, Pd1, Pd2, Pd3, Pd4 and Pd5, a coarser mesh of k-points may change the gradient by up to a quarter, or by 0.04 × 10²¹ V/m² where it is small.", "We haven't compared a gradient at Pt1 and Pt2 with measurement, so the known error doesn't cover it."]}, "run_times": {"this_property": ["Our DFT code, r²SCAN single point with electric field gradients (16 atoms, 768 k-points, spin-polarised): 81 s on 16 vCPUs (Intel Xeon).", "Our DFT code, r²SCAN single point with electric field gradients on a coarser k-mesh as a check (16 atoms, 392 k-points, spin-polarised): 4.7 min on 4 vCPUs (Intel Xeon).", "Our DFT code, r²SCAN single point (16 atoms, 1,152 k-points, spin-polarised): 2.6 min on 16 vCPUs (Intel Xeon).", "Together these used 83 vCPU-minutes."]}}